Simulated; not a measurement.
{"formula": "Fr2LiDyI6", "space_group": "Fm-3m", "property": "refractive index and optical absorption", "method": {"name": "r²SCAN+rVV10 by independent particles, moved to HSE06's gap, without excitons, local fields, phonons or spin–orbit coupling", "program": "our DFT code", "known_error": "We have no test with 4f electrons held in the core, and in our tests on 54 other crystals with direct gaps over 1.2 eV, it missed the refractive index measured below the gap by 3% on average."}, "notes": ["If p, d or f levels of I form a band edge, spin–orbit coupling mixes them, which can brighten a weak or forbidden transition, though not one that parity forbids. The 4f electrons of Dy are held in the core, so every transition from or to them is missing, and the real crystal can absorb light below these onsets.", "The onsets rest on HSE06's gap, which is too narrow in such halides, and leave out excitons, which lower a real edge and so take back part of that error. In our tests on five, that gap lay from 1.5 eV under the measured edge of absorption to 0.3 above it.", "The remaining notes are on the crystal's structure and ground state.", "Nearly all the compounds of Fr from which the hull is built are copies of like elements' compounds, so a missing competing phase is likelier than usual.", "Dy is calculated as trivalent, with its 4f electrons held in the core, so their moment and levels are left out. Its PAW file is pslibrary's, regenerated with an added f projector that was set by agreement with VASP.", "The gap in r²SCAN+rVV10 is usually too narrow, but the 4f levels that are left out, above all Pr's and Tb's, can really lie inside a wide gap, and make the real one narrower still.", "With spin–orbit coupling a gap in r²SCAN+rVV10 is usually too narrow, so it needn't be nearer the real one than the gap without.", "The ground state's values with spin–orbit coupling are our DFT code's without it, plus the changes that VASP finds in r²SCAN, since our DFT code can't add it with our PAW files that hold 4f electrons in the core."], "caution": "Some of these results are doubtful; see the notes after them.", "values": {"refractive_index_at_long_wavelengths": 1.97, "electronic_permittivity": 3.89, "refractive_index_at_589_nm": 2.04, "abbe_number": 20, "onset_of_direct_absorption_at_1_per_μm_eV": 4.25, "onset_above_band_gap_eV": 0.18, "onset_of_direct_absorption_at_10_per_μm_eV": 4.44, "direct_absorption_at_589_nm_per_μm": 0, "efficiency_of_an_ideal_solar_cell_0.5_μm_thick_by_direct_absorption_percent": 0.0}, "structure": {"cell": {"a": 11.89}, "sites": [["Fr", "8c", 0.25, 0.25, 0.25], ["Li", "4a", 0, 0, 0], ["Dy", "4b", 0.5, 0.5, 0.5], ["I", "24e", 0.2481, 0, 0]], "relaxed_in": "r²SCAN+rVV10", "starting_structure": "a guess, made by putting other elements into another crystal's structure, with its cell estimated from like compounds, by learned potentials and a fit to DFT's volumes"}, "ground_state": {"method": "r²SCAN+rVV10", "program": "our DFT code", "energy_above_hull_meV_per_atom": 0, "magnetic_order_without_4f_moments": "none"}, "notes_on_the_results": {"notes": ["Every transition is moved up by 0.58 eV, which makes the least direct gap 4.07 eV, as in HSE06. That is also its band gap.", "The transition across r²SCAN+rVV10's least direct gap, at Γ, is forbidden or nearly so: its Kane energy 2|p|²/m is under 0.01 eV. The first transition at that point whose mean Kane energy is 1 eV or more lies 0.26 eV higher.", "Up to 11 eV, the mean ε₂, smoothed by 0.1 eV, has peaks of 5.0 at 4.7 eV and 7.4 at 7.4 eV.", "Spin–orbit coupling, which is left out, narrows the least direct gap by an estimated 0.26 eV, and may move the onsets by as much.", "The remaining notes are on the crystal's structure and ground state.", "The ground state's band edges weren't searched for again with spin–orbit coupling, so its gap with that may be too wide."]}, "run_times": {"this_property": ["Our DFT code, HSE06 single point with band energies (10 atoms, 16 k-points, bands at 2 k-points): 76 s on 32 vCPUs (Intel Xeon).", "Our DFT code, r²SCAN+rVV10 single point with independent-particle optics, 2 runs (10 atoms, 4×4×4 k-mesh): 70 s (1 k-point for the optics, 32 empty bands) and 5.4 min (75 empty bands, k·p interpolation between the k-points) on 4 vCPUs (Intel Xeon).", "Together these used 67 vCPU-minutes."]}}